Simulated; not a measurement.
{"material": "AuSb₂ with Zn on 6 of 16 Sb sites", "family": "alloyed compounds of solder joints and wire bonds", "design": {"compound": "AuSb2", "pad_additive": "none", "pad_percent": 40, "solder_additive": "Zn", "solder_percent": 40}, "formula": "Au4Sb5Zn3", "started_from": "a measured structure of the plain compound (Acta Chemica Scandinavica, 1967; Crystallography Open Database 9016730)", "space_group_of_that_start": "Pa-3", "method": "r²SCAN, at 0 K, with the cell and atoms relaxed and without spin–orbit coupling", "check_against_measurements": {"summary": "For plain compounds the change of volume passed its check against diffraction, where differences between two missed by 1.6 percentage points (root mean square, 106 crystals), or 2.1 for those of Fe and Co (19). So did an additive's effect on it in alloys without Fe or Co, missing by 0.8 in 10 series. The heat was compared with calorimetry on 52 crystals, and on 11 additions, whose effects it missed by 3.7 kJ for each mole of atoms, against a bar of 2.5, and the energy above rivals is unchecked.", "properties": {"change of volume": {"bar": "missed, with an error in an additive's effect of 1.01 percentage points in alloys with Fe or Co, the only ones that missed, against a bar of 1 and 1.7 for predicting no change", "least_change_taken_as_resolved": "2.2 percentage points"}, "heat of reaction": {"bar": "missed, with an error in a change of 11 kJ for each mole of atoms, against a bar of 8 and 27 for predicting no change", "least_change_taken_as_resolved": "11.1 kJ/mol of atoms"}}}, "warnings": "The compound is in the lowest of the ordered structures that were tried, which isn't always the one that is known, and it may form only when hot or under pressure. Most measured compounds of Cu, Ni, Fe and Co give out more heat than is calculated, so a positive heat needn't mean that one doesn't form. The rivals are the elements and a list of binary compounds, calculated in the same way, with no solid solutions or ternary compounds. Phonons aren't tested.", "volume_change_on_forming_from_the_solid_elements_percent": -0.98, "heat_of_formation_kJ_per_mole_of_atoms": -2.93, "energy_above_its_rivals_kJ_per_mole_of_atoms": 9.15, "rivals_lowest_mixture_by_shares_of_the_atoms": {"Sb": 0.25, "AuSb2": 0.25, "AuZn": 0.5}, "largest_move_of_an_atom_on_relaxing_angstrom": 0.75, "largest_strain_of_the_cells_shape_percent": 11.7, "passes_the_test_of_stability": false, "test_of_stability": "On relaxing, no atom moves by over 0.6 Å and the cell's shape strains by at most 12%. The crystal also lies at most 5 kJ for each mole of atoms above its rivals, or, if the compound without additives already lies above its own rivals, at most 5 kJ more than that.", "volume_cubic_angstrom_per_atom": 22.4, "density_g_per_cm3": 9.84, "structure_before_relaxing": {"cell_angstrom": [[9.1194, 0.0, 0.0], [4.5597, 7.8976, 0.0], [4.5597, 2.6325, 7.446]], "symbols": ["Au", "Au", "Au", "Au", "Sb", "Sb", "Sb", "Sb", "Sb", "Zn", "Zn", "Sb", "Au", "Au", "Au", "Au", "Zn", "Sb", "Sb", "Zn", "Sb", "Zn", "Zn", "Sb"], "fractional_positions": [[0.0, 0.0, 0.0], [0.0, 0.5, 0.0], [0.5, 0.0, 0.0], [-0.0, 0.0, 0.5], [0.812, 0.812, 0.812], [0.688, 0.688, 0.688], [0.064, 0.812, 0.312], [0.436, 0.688, 0.188], [0.812, 0.312, 0.064], [0.688, 0.188, 0.436], [0.312, 0.064, 0.812], [0.188, 0.436, 0.688], [0.5, 0.5, 0.5], [0.5, 0.0, 0.5], [-0.0, 0.5, 0.5], [0.5, 0.5, 0.0], [0.312, 0.312, 0.312], [0.188, 0.188, 0.188], [0.564, 0.312, 0.812], [0.936, 0.188, 0.688], [0.312, 0.812, 0.564], [0.188, 0.688, 0.936], [0.812, 0.564, 0.312], [0.688, 0.936, 0.188]]}, "structure_after_relaxing": {"cell_angstrom": [[9.7254, -0.0098, 0.0458], [4.8577, 7.4306, -0.6449], [4.8991, 1.846, 7.291]], "symbols": ["Au", "Au", "Au", "Au", "Sb", "Sb", "Sb", "Sb", "Sb", "Zn", "Zn", "Sb", "Au", "Au", "Au", "Au", "Zn", "Sb", "Sb", "Zn", "Sb", "Zn", "Zn", "Sb"], "fractional_positions": [[0.03959, -0.04285, -0.02492], [0.01039, 0.48811, -0.01226], [0.47762, 0.01313, 0.02097], [-0.04104, 0.03393, 0.52134], [0.828, 0.79492, 0.80638], [0.67449, 0.70329, 0.67618], [0.05828, 0.81114, 0.29969], [0.42718, 0.70095, 0.19722], [0.82081, 0.30318, 0.06271], [0.69101, 0.19199, 0.4183], [0.29139, 0.0564, 0.87228], [0.23762, 0.37761, 0.62793], [0.47761, 0.5288, 0.50662], [0.48594, 0.03523, 0.51703], [0.01705, 0.48064, 0.46749], [0.52214, 0.48604, -0.02101], [0.38353, 0.28464, 0.26277], [0.1293, 0.24981, 0.2418], [0.58975, 0.28115, 0.76732], [0.92161, 0.22562, 0.72554], [0.24815, 0.88539, 0.62115], [0.22991, 0.60909, 0.9298], [0.77588, 0.57795, 0.33794], [0.70383, 0.92375, 0.17776]]}, "additives_sites": "One ordered arrangement, the lowest that the learned potential PET-MAD found on relaxing candidates. It also gave the starting volume.", "unused_percentage": "Where the design's additive is \"none\", nothing is added, and the percentage beside it has no effect.", "run_times": ["search of arrangements with the learned potential PET-MAD (24 atoms): 92 s on 16 vCPUs (Intel Xeon).", "r²SCAN relaxation of the cell (24 atoms): 3,087 s on 16 vCPUs (Intel Xeon).", "r²SCAN relaxation of the cell (24 atoms): 514 s on 60 vCPUs (AMD EPYC).", "r²SCAN bands in the DFT code (24 atoms): 136 s on 60 vCPUs (AMD EPYC)."]}